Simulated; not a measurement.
{"formula": "SnTe", "space_group": "Pnma", "property": "point defect", "of": {"defect": "Mg on Sn's site"}, "method": {"name": "HSE06 supercell at one k-point, with the atoms held where r²SCAN+rVV10 left them after a search in PBEsol, and corrected for its size", "program": "VASP 6.6.1, with our DFT code for the band gap and the permittivities, and pydefect 0.10.1 for the correction", "known_error": "This sort of defect wasn't checked systematically, but donors' levels deeper than 0.1 eV were 0.3 eV from measured ones on average, and anion vacancies' 0.5 eV."}, "notes": ["Charges from +2 to −2 were calculated, in a supercell of 48 atoms whose images lie 9.5 Å apart. There, at one mean-value k-point, away from Γ, VASP relaxed 16 defect structures with PBEsol, and then, with r²SCAN+rVV10, the best at each charge that the defect held. A relaxation stops, often at its first step in the second functional, once it is predicted to gain under 4 meV more in the first or 8 meV in the second, and that gain is counted. One that runs out of steps may have up to 50 meV left. The size correction (after Kumagai and Oba) uses a static permittivity of 26 to 54 by axis.", "An electron that might trap itself beside it wasn't sought. Only the nearest neighbours are listed, so longer bonds may be left out."], "caution": "The crystal's structure or ground state is in some doubt; see the notes after the results.", "values": {"host_band_gap_eV": 0.47, "stable_charges": [0], "transition_levels": []}, "structure": {"cell": {"a": 12.256, "b": 4.429, "c": 4.748}, "sites": [["Sn", "4c", 0.12, 0.25, 0.0922], ["Te", "4c", 0.358, 0.25, 0.0112]], "relaxed_in": "r²SCAN+rVV10", "starting_structure": "a calculated one from the Open Quantum Materials Database"}, "ground_state": {"method": "r²SCAN+rVV10", "program": "our DFT code", "energy_above_hull_meV_per_atom": 13, "magnetic_order": "none"}, "notes_on_the_results": {"notes": ["VASP then ran HSE06 on one of the defect's structures and on the perfect cell, with the atoms held. Those are the states that were stable in r²SCAN or might become so, and the hybrid hasn't tested any other charge. The valence-band top is the perfect cell's highest level, moved by r²SCAN's step from its k-point to the true top, and the gap of 0.5 eV is HSE06's by our DFT code. These values leave out spin–orbit coupling, which narrows the ground state's gap by 0.08 eV.", "The defect is neutral at every Fermi level, with no level found in the gap. No positive state was found to be stable in the gap. No negative state was found to be stable in the gap.", "Counting from the valence-band top, the study from r²SCAN+rVV10's energies, in the same gap, has no level in the gap.", "At a charge of 0, it has 5 Te at 2.75 to 3.53 Å, where Sn had 5 Te at 2.94 to 3.55 Å, and lies 0.4 Å off the site.", "The remaining notes are on the crystal's structure and ground state.", "The crystal lies 13 meV per atom above another structure of this formula, a measured one (COD 4031692) in space group Fm-3m.", "In r²SCAN+rVV10, a gap as narrow as this crystal's is often half the real one, or less."]}, "run_times": {"this_property": ["Our DFT code, r²SCAN single point, 2 runs (8 atoms): 8 s (40 k-points) and 15 s (168 k-points) on 4 vCPUs (AMD EPYC).", "Our DFT code, r²SCAN single point with band energies (8 atoms, 100 k-points, bands at 121 k-points): 8 s on 16 vCPUs (AMD EPYC).", "Our DFT code, r²SCAN single point with band energies, 4 runs (8 atoms): from 10 s (72 k-points, bands at 4 k-points) to 14 s (100 k-points, bands at 10 k-points) on 4 vCPUs, summing to 48 s.", "Our DFT code, HSE06 single point with band energies (8 atoms, 72 k-points, bands at 8 k-points): 3.0 min on 16 vCPUs (AMD EPYC).", "Our DFT code, r²SCAN DFPT Γ-point phonons, permittivity and Born charges with their ground state (8 atoms, 168 k-points, further k-points of its own for the field's response): 1.7 min on 16 vCPUs (AMD EPYC).", "pydefect, finite-size charge corrections, 14 runs: 2 to 4 s each on 4 vCPUs (Intel Xeon), summing to 37 s.", "Its runs, timed or not, include those on the perfect crystal, and the semilocal search for the defect's structures."]}}